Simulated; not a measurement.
{"step": "Al(dmap)Cl* → AlCl* + dmap*", "abbreviations": {"dmap": "1-dimethylamino-2-propoxide, C5H12NO"}, "face": "NiAl(100)", "about": "Part of a network of reactions for the thermal atomic layer deposition of NiAl on itself. The slab was cut from the crystal at rev-vdW-DF2's lattice (a = 2.881 Å), and is 8.6 Å thick, with its lowest 57% of atoms held and Al outermost. In rev-vdW-DF2 its surface energy is 26% above that of the lowest face that was tried, (110), at chemical potentials midway between those of the film's equilibria with its two neighbouring solids. In rev-vdW-DF2's tests of this slab with Cl, CO and an adatom, a finer k-mesh than the energies' moved an energy of adsorption by up to 0.02 eV (1.4%), a wider cell (where the site was the same) by 0.007 eV (0.4%), and more held layers by 0.03 eV (1.9%), where the percentages are of those energies' mean size.", "method": "Plane-wave PAW DFT in our DFT code. rev-vdW-DF2 made the structures and vibrations, from starts that learned potentials proposed, and r²SCAN+rVV10, optB88-vdW and RPBE are single points on those structures. optB88-vdW is close kin to rev-vdW-DF2, so their agreement shows little, and RPBE has no dispersion, so it binds large fragments too weakly. A star marks what is adsorbed. Each fragment is alone in its cell on a clean face, where a film that grows is crowded and rough. Energies are electronic, with no zero-point energy unless they say so. The slab is Al48Ni36, with its lowest 48 atoms held, in a cell of 1.00 nm² by 27.5 Å, with a dipole correction. Its k-mesh is 2×2 shifted for structures and 3×3 shifted for energies, which are extrapolated from a Gaussian smearing of 0.2 eV. Each energy had a search for lower electronic states. rev-vdW-DF2's also tested for a magnet, and the other methods have spin only where it found one. Wavenumbers are with the slab held still, so by the reduced mass the stretch of a bond to one of its atoms is too low, by up to about half where that atom is much the lighter. Reactants and products are each at their lowest found, and apart, from runs that aren't among those timed here. Atoms count as bonded within 1.22 times the sum of their covalent radii plus 0.1 Å, and hollows of different stacking aren't told apart.", "search": "The learned potential PET-MAD began 32 scans, and refined the lowest. Another learned potential climbed from 32 copies of the lowest tops. DFT tried 2 of the lowest paths, and a lower one may exist. Moves between sites and conformers are taken to be faster than the step. One calculator jumped between all these structures, which is the likely cause of any warning on its trajectory's energy.", "known_errors": ["Against 15 barriers of small molecules on Ru, Rh, Ir and NiAl, derived from measurements (three are those of functionals that match molecular beams, one of them RPBE), the mean absolute error was 0.41 eV (46% of the mean size) in rev-vdW-DF2, 0.50 (55%) in r²SCAN+rVV10, 0.35 (39%) in optB88-vdW and 0.16 (18%) in RPBE. On average rev-vdW-DF2 put the 7 from the gas 0.56 eV (77%) too low, the 5 splittings on the surface 0.29 eV (31%) too low and the 3 recombinations 0.28 eV (22%) too high. In rev-vdW-DF2, 29 differences between them of over 0.2 eV (0.87 on average) were 58% off, and 86% had the right sign. So rev-vdW-DF2 missed our pass mark (0.2 eV and 25%, with differences under 50% off and 85% right in sign). RPBE met it. Trends between faces are barely tested. No measured case had a halogen, a precursor or a large ligand, or was on Mo or a silicide.", "In all 26 whole reactions that were checked against tabulated enthalpies (of metal halides, carbonyls and RuO₄), all four methods put the way from the gaseous precursor to the film too far uphill, by a mean 1.6 to 1.9 eV a molecule (47% to 57% of the mean size). Their spread doesn't show this error, and how it's shared among the steps is unknown.", "A random 162 steps were searched again on PET-MAD alone, about three times as hard and from another seed. In rev-vdW-DF2 its top was over 0.1 eV lower (about 14% of a typical barrier) in 24, and that much higher in 11. Only 10 of the lower ones were converged saddles that lead to the products, and those were at most 0.5 eV lower.", "As a test of the program alone, VASP made r²SCAN+rVV10 single points on the same structures for 1099 steps of smaller fragments without spin. Its barriers differed from our DFT code's by a mean 0.004 eV (0.6% of their mean size), and by at most 0.03."], "outcome": "The top is a saddle that was converged on DFT's forces, with a negative curvature along its mode. DFT relaxations from its two sides gave the structures before and after it. Those could stop at 0.05 eV/Å, so either may be a shelf and no true minimum. It's the highest point of a path of several stages, not all of which DFT followed.", "top_above_the_reactants_eV": {"rev-vdW-DF2": 0.74, "r²SCAN+rVV10": 0.93, "optB88-vdW": 0.69, "RPBE": 0.67, "range": "0.26 eV, 34% of their mean size (0.24 eV without RPBE)"}, "reaction_energy_eV": {"rev-vdW-DF2": -0.18, "r²SCAN+rVV10": -0.15, "optB88-vdW": -0.2, "RPBE": -0.35, "range": "0.20 eV, 91% of their mean size (0.05 eV without RPBE)", "signs": "agree"}, "rates": {"about": "By transition-state theory, at kT/h over the highest in free energy of the top and the two sides, with no tunnelling, diffusion or count of equivalent paths. Where two fragments meet, a constant is per site, and is to be multiplied by both coverages. The adsorbate's atoms vibrate harmonically on a rigid slab, with imaginary modes and those under 50 cm⁻¹ raised to that, which understates the entropy of what is loosely bound.", "°C": [200, 300, 400], "forward": {"rev-vdW-DF2_zero_point_change_to_the_top_eV": -0.04, "rev-vdW-DF2_prefactor_over_the_top_at_300_°C_per_s": "9.2e+12", "log10_rate_constant_per_s": {"rev-vdW-DF2": [5.4, 6.8, 7.7], "r²SCAN+rVV10": [3.4, 5.1, 6.3], "optB88-vdW": [6.0, 7.2, 8.1], "RPBE": [6.2, 7.4, 8.2], "range": [2.8, 2.3, 1.9], "range_without_RPBE": [2.6, 2.1, 1.8]}}, "backward": {"rev-vdW-DF2_zero_point_change_to_the_top_eV": -0.01, "rev-vdW-DF2_prefactor_over_the_top_at_300_°C_per_s": "5.1e+12", "log10_rate_constant_per_s": {"rev-vdW-DF2": [3.0, 4.8, 6.0], "r²SCAN+rVV10": [1.4, 3.4, 4.8], "optB88-vdW": [3.4, 5.0, 6.2], "RPBE": [1.9, 3.8, 5.2], "range": [2.0, 1.6, 1.4], "range_without_RPBE": [2.0, 1.6, 1.4]}}}, "in_rev-vdW-DF2": {"apart": {"Al(dmap)Cl*": "Al to 4 Al; O to 1 Al; Cl to 1 Al", "AlCl*": "Al to 4 Al", "dmap*": "O to 2 Al; N to 1 Al"}, "along_the_path": {"before": {"eV_against_the_top_on_the_structures_mesh": -0.27, "parting_Al1–O8_Å": 1.92, "bonded": "Al to 3 Al; O to 1 Al; N to 1 Al"}, "top": {"eV_against_the_top_on_the_structures_mesh": 0.0, "parting_Al1–O8_Å": 2.63, "bonded": "Al to 2 Al; O to 1 Al; N to 1 Al"}, "after": {"eV_against_the_top_on_the_structures_mesh": -0.88, "parting_Al1–O8_Å": 4.46, "bonded": "Al to 4 Al; O to 1 Al; N to 1 Al"}}, "at_the_top": {"bonds_to_the_slab_Å": {"Al1–Al(s)": [2.49, 2.6], "O8–Al(s)": [1.8], "N12–Al(s)": [2.36]}, "own_bonds_Å": {"C2–C6": 1.52, "C6–O8": 1.42, "C6–C9": 1.52, "C9–N12": 1.5, "N12–C13": 1.48, "N12–C17": 1.49, "Al1–Cl21": 2.16}, "bader_charge_e": -1.4, "bader_charges_e": {"Al1": 0.43, "C2": 0.02, "C6": 0.52, "O8": -1.37, "C9": 0.28, "N12": -1.07, "C13": 0.27, "C17": 0.27, "Cl21": -0.84}, "work_function_eV": {"clean": 4.22, "with_it": 3.77}, "largest_move_of_a_slab_atom_Å": 0.27, "wavenumbers_cm-1": "124i 50 56 69 78 98 100 151 153 164 206 211 217 246 276 288 313 327 419 440 488 493 519 575 818 873 899 937 975 986 1051 1071 1079 1112 1151 1168 1206 1266 1287 1320 1353 1365 1377 1406 1417 1419 1433 1434 1439 1443 1448 2802 2898 2901 2919 2940 2965 2967 2992 2996 3007 3010 3018", "structure_Å": "Al1 0.00 0.00 2.07; C2 0.60 3.68 3.91; H3 -0.01 2.88 4.36; H4 1.16 4.19 4.71; H5 -0.06 4.41 3.44; C6 1.55 3.10 2.87; H7 2.17 3.92 2.46; O8 0.82 2.49 1.82; C9 2.45 2.02 3.46; H10 2.87 2.35 4.42; H11 1.82 1.14 3.66; N12 3.58 1.60 2.57; C13 4.70 2.54 2.83; H14 4.41 3.57 2.55; H15 4.97 2.52 3.90; H16 5.58 2.25 2.24; C17 4.01 0.26 3.04; H18 4.21 0.28 4.12; H19 3.23 -0.48 2.81; H20 4.94 -0.03 2.52; Cl21 -0.38 -0.18 4.19; Al(s) 1.49 -0.89 0.14; Al(s) -1.03 0.72 -0.08; Al(s) 0.66 3.03 0.11; Al(s) 3.13 1.48 0.26"}}, "run_times": ["a search for a fragment's poses with the learned potential PET-MAD (105 atoms): 559 s on 16 vCPUs (AMD EPYC).", "a search for a step's saddles with the learned potential PET-MAD (105 atoms): 1,985 s on 16 vCPUs (AMD EPYC).", "rev-vdW-DF2 search for a saddle and its ends in our DFT code, with the learned potential PET-MAD choosing the steps (105 atoms): 4,275 s on 16 vCPUs (Intel Xeon).", "rev-vdW-DF2 relaxation of a slab in our DFT code (84 atoms): 53 s on 16 vCPUs (Intel Xeon).", "rev-vdW-DF2 single point on a slab in our DFT code, with a search for lower electronic states, 3 runs (84 to 105 atoms): 37 to 284 s each on 16 vCPUs (AMD EPYC, Intel Xeon).", "r²SCAN+rVV10 single point on a slab in our DFT code, with a search for lower electronic states, 2 runs (84 to 105 atoms): 130 to 268 s each on 16 vCPUs (AMD EPYC, Intel Xeon).", "optB88-vdW single point on a slab in our DFT code, with a search for lower electronic states, 2 runs (84 to 105 atoms): 57 to 73 s each on 16 vCPUs (AMD EPYC, Intel Xeon).", "RPBE single point on a slab in our DFT code, with a search for lower electronic states, 2 runs (84 to 105 atoms): 44 to 96 s each on 16 vCPUs (Intel Xeon).", "searches for saddles and their ends with a learned potential, and not DFT (105 atoms): 9 s on one shared H100.", "rev-vdW-DF2 force constants of an adsorbate by finite differences in our DFT code, 4 runs (105 atoms): 516 to 881 s each on 16 vCPUs (AMD EPYC, Intel Xeon)."]}